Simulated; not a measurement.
{"formula": "CuCdGaS3", "space_group": "Cm", "property": "point defect", "of": {"defect": "Mg on Cu's site"}, "method": {"name": "r²SCAN supercell at one k-point, searched from several starting structures in PBEsol, corrected for its size, and set against HSE06's band edges", "program": "VASP 6.6.1, with our DFT code for the band edges and the permittivity, and pydefect 0.10.1 for the correction", "known_error": "Twenty donors' levels were 0.15 eV from measured ones on average, but the seven deeper than 0.1 eV were 0.4 off and the worst 1.4; formation energies were 0.5 eV off for Schottky and Frenkel pairs, nearly all in halides, and a like calculation of neutral oxygen vacancies was 0.8 eV off."}, "notes": ["Charges from +1 to −1 were calculated, in a supercell of 48 atoms whose images lie 9.5 Å apart. There, at one mean-value k-point, away from Γ, VASP relaxed eleven defect structures with PBEsol, and then, with r²SCAN, the best at each charge that the defect held. A relaxation stops, often at its first step in the second functional, once it is predicted to gain under 4 meV more in the first or 8 meV in the second, and that gain is counted. One that runs out of steps may have up to 50 meV left. The size correction (after Kumagai and Oba) uses a static permittivity of 9.8 to 11.1 by axis.", "Only the nearest neighbours are listed, so longer bonds may be left out.", "The remaining notes are on the crystal's structure and ground state.", "r²SCAN puts Cu's and Ag's filled d levels too high, so such a compound's gap is typically 0.6 to 1.1 eV too narrow, and can close."], "caution": "Some of these results are doubtful; see the notes after them.", "values": {"host_band_gap_eV": 1.42, "stable_charges": [1, 0], "transition_levels": [{"charges": "+1/0", "above_valence_band_eV": 1.39, "below_conduction_band_eV": 0.02, "kind": "shallow donor"}], "formation_energy_with_fermi_level_at_valence_band_top_eV": {"+1": -0.58, "0": 0.82}, "formation_energy_with_fermi_level_in_mid_gap_eV": 0.13, "growth_for_these_energies": {"favours_the_defect": "most", "chemical_potentials_from_elements_at_0_K_eV": {"Mg": -2.1, "Cu": -0.04}, "in_equilibrium_with": ["the phases into which the crystal would decompose, in its place", "solid CuGaS₂ from the Materials Project", "solid GaS from the Materials Project", "solid MgS from the Materials Project"]}}, "structure": {"cell": {"a": 12.859, "b": 3.847, "c": 5.548, "beta": 115.39}, "sites": [["Cu", "2a", 0, 0, 0], ["Cd", "2a", 0.3315, 0, 0.3166], ["Ga", "2a", 0.6579, 0, 0.6318], ["S", "2a", 0.1497, 0, 0.87], ["S", "2a", 0.5075, 0, 0.2279], ["S", "2a", 0.8307, 0, 0.6121]], "relaxed_in": "r²SCAN", "starting_structure": "a calculated one, made by putting other elements into a structure from the Materials Project or the Crystallography Open Database and relaxing it with the learned potential PET-OMat"}, "ground_state": {"method": "r²SCAN", "program": "our DFT code", "energy_above_hull_meV_per_atom": 28, "magnetic_order": "none"}, "notes_on_the_results": {"notes": ["Aligned by the mean electrostatic potential, HSE06's valence-band top lies 0.68 eV below r²SCAN's, and its conduction-band bottom 0.17 eV above r²SCAN's, whose gap is 0.57 eV with the supercell's settings. Unless it is said below, a deep level stays put while those edges move, so its depth changes by that edge's shift.", "The level (+1/0) is shallow: no deeper state of its electron was found by a search that began in PBEsol, and a hydrogen-like model with a calculated band mass of 0.16 free-electron masses binds it by roughly 0.021 eV.", "At a charge of +1, it has 4 S at 2.40 to 2.44 Å, where Cu had 4 S at 2.28 to 2.33 Å.", "These energies put the crystal 28 meV per atom above its competing phases of other formulas, which is within the functional's error, so it is taken as level with them, which narrows the chemical potentials' range or fixes them.", "At a charge of −1 the extra electrons spread widely from each of the search's usual starting structures that settled in PBEsol, whose conduction band lies too low. So four distorted starting structures were relaxed again at a k-point where that band lies 0.20 eV higher. The lowest structure that kept those electrons localised was relaxed in r²SCAN at the usual k-point, and kept them there too.", "With the Fermi level at the valence-band top, the formation energy is 3.40 eV at a charge of −1. By these runs that charge is never stable, and in a larger cell the defect may not keep it.", "With the Fermi level less than 0.58 eV above the valence-band top its energy is below zero, so it would form until it had pushed the Fermi level back."]}, "run_times": {"this_property": ["Our DFT code, r²SCAN single point (6 atoms, 64 k-points): 9 s on 4 vCPUs (AMD EPYC).", "Our DFT code, HSE06 single point with band energies (6 atoms, 135 k-points, bands at 1 k-point): 70 s on 16 vCPUs (AMD EPYC).", "Our DFT code, r²SCAN single point with band energies (6 atoms, 144 k-points, bands at 4 k-points): 10 s on 4 vCPUs (AMD EPYC).", "Our DFT code, r²SCAN DFPT Γ-point phonons, permittivity and Born charges with their ground state (6 atoms, 320 k-points, further k-points of its own for the field's response): 63 s on 16 vCPUs (AMD EPYC).", "pydefect, finite-size charge corrections, 13 runs: 2 to 3 s each on 4 vCPUs, summing to 29 s.", "Its runs, timed or not, include those on the perfect crystal, and any on an element, but not those behind its hull of competing phases."]}}